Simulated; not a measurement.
{"formula": "YNi2Tl", "space_group": "Pmma", "property": "orbital make-up of the electronic states", "method": {"name": "r²SCAN, with Löwdin's projections of the states", "program": "our DFT code", "known_error": "In our tests on 61 crystals, our DFT code and VASP agreed within 0.05 eV on a centre and 1 point on a share nine times in ten, but another choice of orbitals often changes a share by 10 to 60% of itself, and typically moves a centre by 0.1 eV, or by 0.3 for an early metal's d and 0.7 for a metal's p."}, "notes": ["Our DFT code projects the states on free atoms' orbitals, made orthogonal by Löwdin's method, and our own script averages over energy, so counts and shares are approximate.", "A shell's centre is the mean energy of the middle 80% of its filled states, over all its element's atoms, and its marks are the means around their 10% and 90% points. Its count includes its share of the bonds, so a formally empty shell has one too.", "Energies are from the Fermi level, and states are counted down to −12 eV, or −17 for Y 4d, Tl 6s and Tl 6p. A shell may have gaps between its marks, so its centre is a mean and needn't be a level. Weight in a distant band can pull a mark far out, and the centre too.", "Densities of states are of both spins, and are converged to about 5%, except beside narrow peaks and in dips. Those at the Fermi level are averaged over about 0.1 eV, so beside a steep edge they take in its tail.", "The rest of the states lies in shells that aren't named, such as most elements' outer s, or in no orbital, as between the atoms. Most metals' empty p shells aren't projected on, so their neighbours' counts and shares take in part of that weight.", "The d shell of Y is wide enough to take in part of the neighbours' states, so its weight in the filled states and at the Fermi level can be too high.", "These states are calculated without spin–orbit coupling, which would split Tl 6p."], "values": {"filled_shells": {"Y 4d": {"electrons_per_atom": 2.2, "centre_eV": -2.51, "lower_mark_eV": -6.3, "upper_mark_eV": -0.5}, "Ni 3d": {"electrons_per_atom": 8.9, "centre_eV": -1.81, "lower_mark_eV": -3.1, "upper_mark_eV": -0.7}, "Tl 6s": {"electrons_per_atom": 1.3, "centre_eV": -7.3, "lower_mark_eV": -9.0, "upper_mark_eV": -3.2}, "Tl 6p": {"electrons_per_atom": 2.3, "centre_eV": -2.73, "lower_mark_eV": -6.4, "upper_mark_eV": -0.6}}, "states_at_the_fermi_level_per_eV_per_atom": 0.7, "mean_states_per_eV_per_atom_in_ranges_from_the_fermi_level": {"−1.5 to 0 eV": 1.47, "−0.3 to 0 eV": 0.73, "0 to 0.3 eV": 0.59, "0 to 1.5 eV": 0.58}, "shares_at_the_fermi_level_percent": {"Ni 3d": 52, "Y 4d": 18, "Tl 6p": 16, "Tl 6s": 2, "the rest": 12}, "states_at_the_fermi_level_per_eV_per_atom_of_its_element": {"Y 4d": 0.51, "Ni 3d": 0.73, "Tl 6s": 0.044, "Tl 6p": 0.44}}, "structure": {"cell": {"a": 5.089, "b": 3.969, "c": 7.108}, "sites": [["Y", "2e", 0.25, 0, 0.2665], ["Ni", "2b", 0, 0.5, 0], ["Ni", "2e", 0.25, 0, 0.8953], ["Tl", "2f", 0.25, 0.5, 0.6466]], "relaxed_in": "r²SCAN", "starting_structure": "a calculated one, made by putting other elements into a structure from the Materials Project or the Crystallography Open Database and relaxing it with the learned potential PET-OMat"}, "ground_state": {"method": "r²SCAN", "program": "our DFT code", "energy_above_hull_meV_per_atom": 10, "magnetic_order": "none"}, "notes_on_the_results": {"notes": ["Within 1.5 eV of the Fermi level the density of states, per eV and atom and averaged over about 0.1 eV, is highest (2.64) at −0.95 eV. It stays above half of that from −1.58 to −0.68 eV, which reaches beyond those 1.5 eV. Within 1.5 eV of the Fermi level it is lowest (0.38) at +0.65 eV."]}, "run_times": {"this_property": ["Our DFT code, r²SCAN single point with density of states (8 atoms, 315 k-points, 2,210-point k-mesh for the density of states): 37 s on 16 vCPUs (Intel Xeon)."]}}